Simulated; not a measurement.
{"formula": "VTe5", "space_group": "Cmcm", "property": "magnetic moments under pressure", "method": {"name": "r²SCAN+rVV10, from cells of slightly less and more volume with the shape and atoms relaxed, at 0 K", "program": "dft", "known_error": "In our tests of r²SCAN on three strongly magnetic metals, the net moment's fall with pressure was within 12% of the measured one in two of them, but three times too small in YFe₂, and in 29 crystals whose d ln m/d ln V was 1 or more, another meta-GGA found no magnetic order in half, and typically differed by a factor of two in the rest."}, "notes": ["Its molecules, chains or layers are only weakly bound to one another, so the modulus, and any slope per GPa, is rough.", "The values leave out spin–orbit coupling.", "The remaining notes are on the crystal's structure and ground state.", "r²SCAN+rVV10 can give a metal moments that are too large, or that the real one lacks, and can choose the wrong order."], "caution": "Some of these results are doubtful; see the notes after them.", "structure": {"cell": {"a": 3.93, "b": 14.374, "c": 13.433}, "sites": [["V", "4c", 0, 0.1874, 0.25], ["Te", "4c", 0, 0.8297, 0.25], ["Te", "8f", 0, 0.2896, 0.0701], ["Te", "8f", 0, 0.4246, 0.6509]], "relaxed_in": "r²SCAN+rVV10", "starting_structure": "a calculated one from the Open Quantum Materials Database"}, "values": {"log_moment_slope_with_log_volume": 0.76, "hydrostatic_bulk_modulus_GPa": 21.8}, "ground_state": {"method": "r²SCAN+rVV10", "program": "dft", "energy_above_hull_meV_per_atom": 73, "magnetic_order": "antiferromagnetic"}, "notes_on_the_results": {"notes": ["With 2% less and more volume (steps of 0.02 in ln V), and the shape and atoms relaxed, in the same magnetic order, the pressure changes by +0.47 and −0.40 GPa, which is a bulk modulus of 21.8 GPa. Each 1% of volume changes a by 0.14%, b by 0.68% and c by 0.18%.", "The integral of the spin density's size, which is 0.42 μB per atom, changes by −1.53% when squeezed and by +1.52% when stretched, so d ln m/d ln V is 0.76.", "Its elastic constants didn't settle whether the structure is mechanically stable, and these results are for it with its symmetry kept."]}, "run_times": {"this_property": ["r²SCAN+rVV10 relaxation in a fixed cell, 6 runs (24 atoms, 126 k-points, spin-polarised): from 71 s (3 steps) to 3.2 min (6 steps) on 16 vCPUs (AMD EPYC), summing to 13 min."]}}